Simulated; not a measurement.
{"material": "amorphous SiO₂/largely crystalline HfO₂ with an oxide layer of 75% Li and 25% W", "family": "dipole layers between amorphous silica and largely crystalline hafnia", "design": {"dopant": "Li", "codopant": "W", "share": 25}, "added_cations_1e14_per_cm2": {"Li": 5.44, "W": 1.81}, "method": "Learned potentials made this structure. NEP89 quenched the two films, and PET-MAD relaxed them, and then, with every mass set to 25 u, melted the middle of the stack at 5000 K, held it at 3200 K for 4.5 ps, cooled it to 1400 K in 9 ps and then to 100 K, and relaxed it. r²SCAN at 500 eV (PAW, Γ point, dipole correction) then relaxed it for up to 12 steps, towards 0.12 eV/Å. Atoms tagged 0 stayed where the potentials put them, and those tagged 2 moved as one body. The undoped stacks' and crystalline oxides' values were calculated beforehand in the DFT code, with the same PAW files. A threshold shift is the vacuum step of a blank, which is the same stack with a layer of HfO₂, less this stack's.", "check_against_measurements": "This method missed its check: for six elements, differences between mean shifts were 0.32 V off, where 0.25 was allowed and predicting no change gives 0.44. That supports a large change's direction, and not its size. The other quantities are unchecked. No measured shift was compared for Li. No measured shift was compared for W.", "limits": "There is no silicon channel, gate metal or fixed charge, and the layer was put at the interface by hand. The potentials have no explicit long-range electrostatics. PET-MAD's energies favour large dipoles more than r²SCAN's do, so it probably exaggerates differences between layers. The slab's free faces can set its gap. The melt's height is fixed by an assumed volume for each oxide, which the added thickness mostly repeats.", "note": "This is one small glass. Its step scatters from glass to glass by 0.6 to 1.2 V, depending on the layer, so only the mean of many is a prediction. A state's shares are as the DFT code divides it among the atoms, and another division would give other shares.", "zero_of_the_shifts": "The blank only adds HfO₂ to HfO₂, which should shift nothing, yet its vacuum step lies 0.26 ± 0.05 V from that of the stack with no layer, for an unknown cause. So the zero of these shifts is unsure by about that much, and those from the blank were mostly more negative than the measured ones.", "threshold_shift_of_all_cells_V": {"mean": -0.741, "standard_error": 0.079, "cells": 127, "mean_from_the_stack_with_no_layer": -0.474}, "r2SCAN": {"vacuum_step_hafnia_less_silica_eV": -2.572, "slab_gap_eV": 1.69, "highest_filled_state_shares": {"Si": 0.05, "O": 0.93, "Hf": 0.0, "W": 0.0, "Li": 0.02}, "lowest_empty_state_shares": {"Si": 0.01, "O": 0.38, "Hf": 0.06, "W": 0.54, "Li": 0.01}, "threshold_shift_V": 0.17, "largest_force_left_eV_per_angstrom": 0.078, "dopants": {"Li": {"effective_coordination_number": 2.47, "oxygen_bond_angstrom": 1.923, "share_of_its_oxygens_on_Si": 0.67, "share_of_its_oxygens_on_Hf": 0.33}, "W": {"effective_coordination_number": 4.6, "oxygen_bond_angstrom": 1.833, "share_of_its_oxygens_on_Si": 0.4, "share_of_its_oxygens_on_Hf": 0.4}}, "Si_O_Si_bridges": 41, "oxygens_on_one_Si": 14, "O_O_bonds": 0}, "structure_from_the_learned_potentials": {"cell_angstrom": [10.5, 10.5, 28.0], "elements": "Si O O O O O Si Si Si O O Si O O O O Si O Si O O Si Si O O O Si O O Si O O Si Si O Si O Si O O Si Si Si O O O O O Si O O O O O O O O O Si O O O Si O Si O Si O O O Si O Hf Hf Hf O O O O O O O O O O O O Hf Hf Hf O O Hf Hf Hf O Hf Hf O Hf Hf O O O O O Hf O O O Hf Hf O Hf O O O Hf O Hf O O O O O O O O Hf O O O O O O Hf Hf Hf O Hf O O O O W O Li O Li O Li W Li O O O Li O O Li O", "tags": "11100010111010010101100000010100011110001100100101010010101101101001010122221122211221111112112221212121112211112111221221111222221221212221112211111111111111111", "positions_angstrom": [[9.958, 5.555, 10.936], [9.149, 5.021, 9.633], [4.762, 1.006, 10.582], [1.648, 9.165, 5.471], [3.771, 7.743, 5.093], [7.476, 1.032, 5.734], [7.675, 3.842, 15.834], [8.667, 5.42, 8.148], [2.004, 6.806, 13.564], [1.568, 1.943, 11.268], [5.849, 3.26, 11.052], [5.131, 8.196, 5.88], [6.428, 1.117, 15.211], [7.151, 5.95, 8.028], [3.136, 3.356, 7.037], [2.994, 5.617, 14.06], [9.757, 3.975, 6.125], [10.18, 7.107, 10.826], [4.71, 3.02, 7.009], [3.283, 3.798, 11.699], [0.659, 4.514, 11.43], [0.182, 9.459, 6.087], [2.316, 7.725, 5.79], [6.136, 0.165, 7.757], [9.752, 8.157, 5.75], [8.655, 4.036, 7.314], [6.038, 0.501, 6.197], [4.387, 9.095, 11.795], [9.465, 2.635, 5.32], [1.86, 3.512, 10.929], [4.958, 1.707, 6.071], [1.26, 6.576, 5.37], [10.224, 6.617, 5.935], [3.076, 8.486, 11.062], [6.152, 4.264, 15.593], [5.77, 2.098, 9.86], [6.284, 0.249, 12.612], [5.891, 5.716, 7.039], [1.317, 1.88, 8.338], [0.708, 3.971, 6.842], [7.173, 10.3, 8.986], [4.742, 3.405, 12.244], [0.189, 0.71, 8.497], [9.818, 6.382, 7.506], [6.374, 9.491, 10.186], [0.458, 9.828, 7.663], [9.933, 0.17, 5.372], [7.197, 1.372, 9.655], [9.016, 1.282, 6.088], [2.031, 4.025, 9.376], [6.062, 6.858, 5.865], [10.45, 0.37, 10.042], [9.345, 1.273, 7.708], [4.539, 5.926, 7.93], [3.517, 7.633, 9.756], [2.402, 7.455, 7.4], [0.516, 10.223, 12.578], [9.585, 5.311, 5.197], [1.072, 0.35, 11.239], [8.833, 5.124, 12.143], [4.741, 8.423, 7.451], [2.186, 9.776, 10.647], [5.523, 0.88, 13.917], [5.104, 2.772, 8.553], [5.463, 10.187, 11.289], [5.697, 9.625, 5.374], [1.774, 3.389, 7.907], [8.493, 3.622, 14.494], [5.662, 4.224, 6.439], [2.335, 7.46, 12.083], [3.788, 7.325, 8.207], [8.417, 9.442, 8.631], [4.339, 4.611, 22.467], [7.84, 9.864, 22.485], [6.089, 1.947, 21.37], [7.839, 0.832, 21.092], [2.622, 4.701, 19.037], [5.43, 4.725, 13.043], [6.091, 8.569, 22.854], [4.34, 3.358, 20.882], [7.843, 8.613, 20.9], [2.515, 8.086, 14.527], [5.984, 10.059, 19.011], [6.087, 5.758, 22.899], [6.086, 0.512, 22.906], [4.268, 1.964, 17.361], [6.19, 2.198, 19.141], [2.409, 6.13, 17.639], [4.455, 8.739, 18.748], [4.7, 5.523, 15.09], [5.086, 7.47, 15.121], [4.339, 0.831, 21.085], [9.591, 6.348, 17.659], [0.758, 3.634, 18.795], [4.339, 9.865, 22.482], [0.839, 0.832, 21.086], [0.839, 4.612, 22.472], [7.784, 3.762, 18.816], [4.342, 8.61, 20.898], [6.162, 0.933, 17.425], [7.838, 4.611, 22.47], [0.731, 5.049, 17.271], [2.589, 0.515, 22.903], [8.032, 10.458, 17.674], [6.058, 7.516, 19.21], [0.909, 2.354, 17.188], [2.591, 7.201, 21.379], [9.586, 3.319, 22.845], [9.537, 2.346, 19.113], [7.347, 6.599, 13.995], [4.396, 3.604, 18.7], [1.025, 8.784, 18.843], [9.592, 8.571, 22.855], [7.646, 8.742, 18.767], [6.037, 4.684, 18.746], [2.789, 9.963, 18.86], [7.84, 6.086, 21.087], [9.588, 1.95, 21.374], [5.032, 9.726, 16.825], [9.591, 7.202, 21.38], [2.591, 5.76, 22.9], [2.509, 10.211, 16.035], [9.583, 7.793, 19.242], [8.07, 7.626, 17.151], [2.478, 2.225, 19.276], [2.59, 3.319, 22.838], [0.835, 3.359, 20.888], [9.59, 0.514, 22.907], [2.589, 1.948, 21.368], [7.839, 3.359, 20.885], [3.867, 4.984, 16.816], [9.589, 5.759, 22.9], [0.841, 6.084, 21.086], [0.797, 7.52, 17.319], [0.84, 8.61, 20.898], [9.59, 1.19, 17.161], [0.839, 9.866, 22.481], [6.09, 7.202, 21.378], [6.088, 3.317, 22.839], [2.396, 1.037, 17.628], [7.734, 2.551, 16.982], [9.498, 4.967, 19.163], [4.341, 6.084, 21.081], [2.589, 8.572, 22.852], [7.11, 5.61, 12.594], [2.609, 7.402, 19.293], [0.167, 8.162, 12.286], [3.539, 7.814, 17.07], [9.672, 8.358, 9.348], [6.656, 6.664, 11.358], [8.427, 1.66, 14.312], [3.78, 8.983, 15.512], [7.018, 7.672, 15.584], [0.457, 6.542, 13.695], [4.451, 10.19, 14.287], [0.435, 10.436, 17.973], [0.504, 0.046, 14.34], [4.742, 2.227, 13.364], [8.341, 4.894, 16.899], [9.94, 4.91, 13.84], [9.71, 0.862, 15.318]]}, "structure_after_r2SCAN": {"cell_angstrom": [10.5, 10.5, 28.0], "elements": "Si O O O O O Si Si Si O O Si O O O O Si O Si O O Si Si O O O Si O O Si O O Si Si O Si O Si O O Si Si Si O O O O O Si O O O O O O O O O Si O O O Si O Si O Si O O O Si O Hf Hf Hf O O O O O O O O O O O O Hf Hf Hf O O Hf Hf Hf O Hf Hf O Hf Hf O O O O O Hf O O O Hf Hf O Hf O O O Hf O Hf O O O O O O O O Hf O O O O O O Hf Hf Hf O Hf O O O O W O Li O Li O Li W Li O O O Li O O Li O", "tags": "11100010111010010101100000010100011110001100100101010010101101101001010122221122211221111112112221212121112211112111221221111222221221212221112211111111111111111", "positions_angstrom": [[9.898, 5.724, 10.916], [9.111, 5.071, 9.654], [4.749, 1.122, 10.614], [1.648, 9.165, 5.471], [3.771, 7.743, 5.093], [7.476, 1.032, 5.734], [7.267, 4.427, 15.727], [8.667, 5.42, 8.148], [1.79, 7.199, 13.478], [1.534, 2.143, 11.268], [5.816, 3.436, 10.992], [5.131, 8.196, 5.88], [6.163, 1.53, 15.17], [7.151, 5.95, 8.028], [3.136, 3.356, 7.037], [2.786, 6.026, 13.989], [9.757, 3.975, 6.125], [10.133, 7.263, 10.71], [4.71, 3.02, 7.009], [3.227, 4.086, 11.606], [0.615, 4.711, 11.424], [0.182, 9.459, 6.087], [2.316, 7.725, 5.79], [6.136, 0.165, 7.757], [9.752, 8.157, 5.75], [8.655, 4.036, 7.314], [6.038, 0.501, 6.197], [4.353, 9.202, 11.8], [9.465, 2.635, 5.32], [1.799, 3.708, 10.903], [4.958, 1.707, 6.071], [1.26, 6.576, 5.37], [10.224, 6.617, 5.935], [3.046, 8.669, 10.994], [5.706, 4.702, 15.597], [5.766, 2.193, 9.885], [6.172, 0.429, 12.688], [5.891, 5.716, 7.039], [1.317, 1.88, 8.338], [0.708, 3.971, 6.842], [7.165, 10.375, 9.015], [4.695, 3.733, 12.137], [0.189, 0.71, 8.497], [9.818, 6.382, 7.506], [6.387, 9.615, 10.267], [0.458, 9.828, 7.663], [9.933, 0.17, 5.372], [7.186, 1.458, 9.67], [9.016, 1.282, 6.088], [1.947, 4.123, 9.332], [6.062, 6.858, 5.865], [10.441, 0.464, 10.054], [9.345, 1.273, 7.708], [4.539, 5.926, 7.93], [3.498, 7.74, 9.741], [2.402, 7.455, 7.4], [0.516, 10.438, 12.577], [9.585, 5.311, 5.197], [1.079, 0.54, 11.226], [8.803, 5.404, 12.173], [4.741, 8.423, 7.451], [2.224, 10.012, 10.603], [5.328, 1.217, 13.844], [5.104, 2.772, 8.553], [5.432, 10.31, 11.329], [5.697, 9.625, 5.374], [1.774, 3.389, 7.907], [7.987, 4.196, 14.319], [5.662, 4.224, 6.439], [2.188, 7.725, 11.994], [3.788, 7.325, 8.207], [8.411, 9.514, 8.684], [3.902, 5.355, 22.339], [7.402, 10.608, 22.357], [5.652, 2.691, 21.242], [7.402, 1.576, 20.964], [2.203, 5.382, 18.914], [5.336, 5.056, 12.929], [5.654, 9.313, 22.726], [3.903, 4.102, 20.754], [7.406, 9.357, 20.771], [2.22, 8.522, 14.436], [5.566, 10.754, 18.902], [5.65, 6.502, 22.771], [5.649, 1.256, 22.778], [3.858, 2.627, 17.234], [5.77, 2.912, 19.003], [1.995, 6.792, 17.52], [4.038, 9.432, 18.633], [4.445, 6.113, 15.023], [4.779, 8.06, 15.083], [3.902, 1.575, 20.957], [9.172, 7.021, 17.516], [0.344, 4.299, 18.651], [3.902, 10.609, 22.354], [0.402, 1.576, 20.957], [0.402, 5.356, 22.344], [7.378, 4.439, 18.683], [3.904, 9.354, 20.77], [5.754, 1.566, 17.311], [7.401, 5.355, 22.342], [0.321, 5.712, 17.132], [2.152, 1.259, 22.775], [7.648, 11.123, 17.598], [5.627, 8.214, 19.095], [0.493, 3.025, 17.036], [2.154, 7.945, 21.251], [9.149, 4.063, 22.717], [9.127, 3.035, 18.998], [7.121, 6.955, 14.036], [4.009, 4.312, 18.537], [0.598, 9.466, 18.71], [9.155, 9.315, 22.727], [7.229, 9.409, 18.629], [5.648, 5.39, 18.631], [2.367, 10.645, 18.707], [7.403, 6.83, 20.959], [9.151, 2.694, 21.246], [4.614, 10.362, 16.731], [9.154, 7.946, 21.252], [2.154, 6.504, 22.772], [2.1, 10.8, 15.876], [9.155, 8.481, 19.11], [7.648, 8.285, 17.02], [2.026, 2.902, 19.127], [2.153, 4.063, 22.709], [0.398, 4.103, 20.76], [9.153, 1.258, 22.778], [2.152, 2.692, 21.24], [7.402, 4.103, 20.757], [3.523, 5.691, 16.752], [9.152, 6.503, 22.772], [0.404, 6.828, 20.958], [0.374, 8.193, 17.195], [0.403, 9.354, 20.77], [9.193, 1.841, 17.001], [0.402, 10.61, 22.353], [5.653, 7.946, 21.25], [5.651, 4.061, 22.711], [1.992, 1.707, 17.476], [7.388, 3.166, 16.864], [9.066, 5.668, 19.023], [3.904, 6.828, 20.953], [2.152, 9.316, 22.724], [7.072, 5.878, 12.658], [2.165, 8.094, 19.168], [-0.066, 8.459, 12.142], [3.141, 8.457, 16.983], [9.679, 8.357, 9.173], [6.691, 6.872, 11.348], [8.079, 2.214, 14.148], [3.378, 9.55, 15.412], [6.691, 8.323, 15.368], [0.248, 6.934, 13.638], [4.11, 10.672, 14.156], [0.037, 11.116, 17.84], [0.23, 0.514, 14.275], [4.648, 2.563, 13.248], [7.959, 5.522, 16.721], [9.822, 5.303, 13.837], [9.383, 1.459, 15.173]]}, "run_times": ["melt and quench of 2 cells with the learned potential PET-MAD, 64 runs (161 atoms): 2,930 to 5,419 s each on 4 vCPUs (AMD EPYC, Intel Xeon).", "r²SCAN relaxation, 127 runs (161 atoms): 95 to 744 s each on 16 vCPUs (AMD EPYC, Intel Xeon).", "HSE06 single point, 4 runs (161 atoms): 447 to 603 s each on 16 vCPUs (AMD EPYC, Intel Xeon)."]}